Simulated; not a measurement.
{"formula": "Rb2HgZrCl6", "space_group": "R-3", "property": "effective masses", "method": {"name": "r²SCAN+rVV10 without spin–orbit coupling or phonons, as the bare bands' conductivity masses, averaged over each edge's carriers at 300 K", "program": "The DFT code and BoltzTraP2 26.3.1"}, "notes": ["A carrier's mass is the harmonic mean over directions.", "The distance to the next band is the least at one k-point, among the states within 0.1 eV of the edge.", "A density-of-states mass gives the effective density of states at 300 K, and can lie under the conductivity mass where a band isn't parabolic.", "Coordinates of k are in the reciprocal axes of the conventional cell.", "The remaining notes are on the crystal's structure and ground state.", "The gap of a halide in r²SCAN+rVV10 is typically 25 to 35% too narrow, by our tests."], "caution": "Some of these results are doubtful; see the notes after them.", "values": {"electron_mass_mₑ": 3.1, "electron_masses_by_direction_mₑ": {"in the ab plane": 2.6, "along c": 5.0}, "electron_density_of_states_mass_mₑ": 2.6, "effective_density_of_conduction_states_at_300_K_per_cm3": 1.1e+20, "conduction_bottom_at": "zone-boundary point k = (0, 0, 1.5)", "distance_to_the_next_conduction_band_eV": 0.14, "hole_mass_mₑ": 1.9, "hole_masses_by_direction_mₑ": {"in the ab plane": 1.7, "along c": 2.5}, "hole_density_of_states_mass_mₑ": 4.1, "effective_density_of_valence_states_at_300_K_per_cm3": 2.1e+20, "valence_top_at": "zone-boundary point k = (0.5, 0, 0.5)", "distance_to_the_next_valence_band_eV": 1.56}, "structure": {"cell": {"a": 8.32, "c": 16.011}, "sites": [["Rb", "6c", 0, 0, 0.2348], ["Hg", "3a", 0, 0, 0], ["Zr", "3b", 0, 0, 0.5], ["Cl", "18f", 0.0192, 0.2525, 0.5887]], "relaxed_in": "r²SCAN+rVV10", "starting_structure": "a calculated one from the Alexandria database"}, "ground_state": {"method": "r²SCAN+rVV10", "program": "dft", "energy_above_hull_meV_per_atom": 103, "magnetic_order": "none"}, "notes_on_the_results": {"notes": ["The remaining notes are on the crystal's structure and ground state.", "The crystal's relaxation moved far from the starting structure.", "The crystal's relaxation began in space group R3 with 10 atoms in the primitive cell, and ended within 0.03 Å of the higher symmetry of space group R-3."], "on_the_method": {"known_error": "We have no test on bands as narrow as its electrons', whose masses depend strongly on the functional, and whose real carriers often hop as small polarons, while in our tests the holes' masses of nine semiconductors were 13% off HSE06's."}}, "run_times": {"this_property": ["r²SCAN+rVV10 single point with band energies (10 atoms, 50 k-points, bands at 30 k-points): 20 s on 4 vCPUs (Intel Xeon).", "r²SCAN+rVV10 single point with band energies, 4 runs (10 atoms, 50 k-points): from 8 s (bands at 320 k-points) to 22 s (bands at 224 k-points) on 16 vCPUs, summing to 59 s.", "BoltzTraP2, band interpolation and Boltzmann transport (10 atoms, 4 bands, 482 irreducible k-points): 4 s on 4 vCPUs (Intel Xeon).", "Together these used 17 vCPU-minutes."]}}